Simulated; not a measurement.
{"formula": "Cs7SbH2Br2", "space_group": "Imm2", "property": "relaxed structure and formation energy", "method": {"name": "r²SCAN+rVV10", "program": "dft"}, "notes": ["The values with spin–orbit coupling rest on a further run, with no atom moved. All the others leave it out.", "The hull is built from a list of measured and predicted phases of these elements, in the same method. Most of those were relaxed by a learned potential and then loosely by DFT, which in a few left the potential's cell as it was.", "A label such as Cs1 counts that element's sites, in the structure's order.", "The formation energy is relative to bcc Cs, rhombohedral Sb, H₂ molecules and solid Br₂.", "Our list of phases has no other structure of this formula, so none was compared.", "Without spin–orbit coupling, a narrow gap in r²SCAN+rVV10 of a compound of Sb, Te, Hg or Tl can be too wide as well as too narrow."], "structure": {"cell": {"a": 6.766, "b": 24.082, "c": 6.858}, "sites": [["Cs", "2a", 0, 0, 0], ["Cs", "4d", 0, 0.0977, 0.4479], ["Cs", "4d", 0, 0.2368, 0.9229], ["Cs", "4d", 0, 0.4039, 0.3955], ["Sb", "2b", 0, 0.5, 0.8865], ["H", "4d", 0, 0.1164, 0.8951], ["Br", "4d", 0, 0.2501, 0.4225]], "relaxed_in": "r²SCAN+rVV10", "before_relaxation": {"source": "a calculated one from the Alexandria database", "space_group": "Imm2", "cell": {"a": 6.689, "b": 25.847, "c": 6.937}, "sites": [["Cs", "2a", 0, 0, 0], ["Cs", "4d", 0, 0.0939, 0.4516], ["Cs", "4d", 0, 0.2228, 0.9322], ["Cs", "4d", 0, 0.406, 0.4029], ["Sb", "2b", 0, 0.5, 0.8853], ["H", "4d", 0, 0.11, 0.8961], ["Br", "4d", 0, 0.2412, 0.4315]]}}, "values": {"formation_energy_eV_per_atom": -0.906, "energy_above_hull_meV_per_atom": 73, "cohesive_energy_eV_per_atom": 2.23, "band_gap_eV": 1.04, "gap_is_direct": false, "least_direct_gap_eV": 1.26, "density_g_per_cm3": 3.61, "volume_Å3_per_atom": 46.56, "magnetic_order": "none", "formation_energy_with_spin_orbit_eV_per_atom": -0.906, "band_gap_with_spin_orbit_eV": 1.01, "least_direct_gap_with_spin_orbit_eV": 1.16, "dimensions_of_bonding": 3, "is_polar": true, "nearest_neighbours_Å": {"Cs–H": 2.89, "Cs–Br": 3.4, "Cs–Sb": 4.09}, "neighbours": {"Cs1": "2 H at 2.89 Å (151° apart), 6 Cs (2 at 3.87 and 4 at 4.16 Å) and 2 Sb at 4.30 Å", "Cs2": "1 H at 3.10 Å, 1 Br at 3.67 Å, 1 Cs at 3.87 Å and 2 Sb at 4.14 Å", "Cs3": "1 H at 2.91 Å and 4 Br (2 at 3.40, 1 at 3.44 and 1 at 3.45 Å) [CsHBr₄ square pyramid]", "Cs4": "2 H at 3.42 Å, 1 Br at 3.71 Å, 2 Sb at 4.09 and 4.19 Å and 2 Cs at 4.16 Å", "Sb": "10 Cs at 4.09 to 4.30 Å", "H": "5 Cs at 2.89 to 3.42 Å [distorted HCs₅ square pyramid]", "Br": "6 Cs at 3.40 to 3.71 Å [BrCs₆ octahedron, angles 82 to 98°]"}, "lowest_mixture_of_other_formulas": [{"formula": "CsBr", "space_group": "Pm-3m", "share_of_atoms": 0.333, "formation_energy_eV_per_atom": -2.06, "structure_is_from": "the Materials Project"}, {"formula": "CsH", "space_group": "Pm-3m", "share_of_atoms": 0.333, "formation_energy_eV_per_atom": -0.3, "structure_is_from": "the Materials Project"}, {"formula": "Cs3Sb", "space_group": "Pmmn", "share_of_atoms": 0.333, "formation_energy_eV_per_atom": -0.578, "structure_is_from": "our own calculations"}], "energy_above_that_mixture_meV_per_atom": 73}, "notes_on_the_results": {"notes": ["DFT reaches this structure both by itself and after a learned potential has taken the relaxation's first steps. No distortion of lower symmetry was looked for, except any that an order of spins or orbitals brings, so the crystal may be unstable against one.", "The CsH in the mixture lies 7 meV per atom below a measured form, which is in space group Fm-3m (COD 9008622).", "No moments survive from a start with parallel spins.", "The band gap is indirect, from the zone-boundary point k = (0.5, 0, 0.5) to Γ. The least direct gap lies at Γ. Here k is in the reciprocal axes of the conventional cell."], "on_the_method": {"known_error": "On compounds with a large volume per atom in our tests, it missed measured formation enthalpies by 0.06 eV per atom and volumes by 1.7% on average. Its competing phases and elements may have used any of our builds. Put on one zero, their energies agreed within 0.13 meV per atom in nine of ten, but about one magnetic run in fifty ended in another state."}}, "run_times": {"relaxation_and_ground_state": ["The learned potential PET-MAD, first guess at the structure, which DFT may not use (12 atoms): 11 s on 4 vCPUs (Intel Xeon).", "r²SCAN+rVV10 single point, 3 runs (12 atoms): from 13 s (15 k-points) to 30 s (24 k-points, spin-polarised) on 4 vCPUs (Intel Xeon), summing to 72 s.", "r²SCAN+rVV10 relaxation, 5 runs (12 atoms): from 6 s (24 k-points, 2 steps) to 27 s (36 k-points, 9 steps) on 16 vCPUs (Intel Xeon), summing to 82 s.", "r²SCAN+rVV10 single point with band energies (12 atoms, 24 k-points, bands at 38 k-points): 19 s on 16 vCPUs (Intel Xeon).", "r²SCAN+rVV10 single point with band energies (12 atoms, 24 k-points, bands at 13 k-points): 31 s on 4 vCPUs (Intel Xeon).", "r²SCAN+rVV10+SOC single point with band energies (12 atoms, 15 k-points, bands at 10 k-points): 21 s on 16 vCPUs (Intel Xeon).", "Together these used 40 vCPU-minutes."]}}